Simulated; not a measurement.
{"subject": "Diffusion of one Sb adatom at a close-packed step of V(110)", "series": ["Adatoms at a close-packed step of V(110), in which the adatom changes", "Sb adatoms at a close-packed step of metals' bcc (110) faces, in which the substrate's metal changes"], "substrate": "The cell has V₈₀ and one adatom, in 10.25 × 11.07 Å at 90°, and is 24.1 Å high. It was cut from the bcc crystal (a = 2.959 Å in PBEsol), with close-packed rows along x, and its lowest 40 atoms are held. The slab is the vicinal (5 4 1) face, whose straight steps have no kinks and lie only four or five rows apart. In PBEsol the slab's moments of over 0.3 μB are all parallel. The clean slab was relaxed in each semilocal method, also from one random shake, which found nothing lower by over 0.02 eV. No other reconstruction was tried, whatever the real face does.", "method": {"PBEsol": "Plane-wave PAW in the DFT code, with a cutoff of 420 eV (the middle of a smooth one), 3 × 3 k-points centred on Γ, Gaussian smearing of 0.15 eV extrapolated to zero, and a dipole correction. Spin is collinear, with a free moment. Each site and saddle is converged to 0.03 eV/Å on DFT's own forces, and each saddle's DFT curvature along its path is negative or nearly zero, unless a doubt says otherwise. Forces had an SCF tolerance of 1e-6 eV an atom, which is looser than the default. Each energy had the default, and the program's search for lower electronic states. In a magnetic slab that search keeps the order of the slab's moments.", "r²SCAN+rVV10": "Converged in the same way at its own lattice constant (+0.6%), with a cutoff of 450 eV. PBEsol's points didn't give its barriers, so it had a search of its own, from those paths.", "RPBE": "Converged in the same way at its own lattice constant (+2.1%), with a cutoff of 420 eV. Its points began at PBEsol's, and it had no search of its own for other sites or paths.", "search": "The learned potential PET-OMat-S v1.0.0 and then PET-MAD-S v1.6.0, corrected to this case's 47 PBEsol points, proposed the structures. From 21 unlike places it found 4 sites and traced 3 paths between sites, and 2 exchanges with one surface atom, of which DFT followed the lowest if it came within about 0.6 eV of the hops. Every energy here is DFT's, but which sites a saddle joins, and the stability of each point in other directions, rest on that corrected potential.", "left_out": "The energies have no zero-point or thermal part, and no spin–orbit coupling. The cell is neutral, and the surface has no defects but those named."}, "known_errors": ["Against 5 measured barriers along steps, r²SCAN+rVV10's median error is 35% (0.27 eV), and against 10 measured Ehrlich–Schwoebel barriers it is 0.15 eV (120% of their mean size), with 0.68 eV the worst. PBEsol's are 39% and 136%, and RPBE's 30% and 98%. Always guessing the median measured value would err by 18% and 0.05 eV (44%), so both miss our marks. It was noticed afterwards that one measured descent probably counts from a trap at the step's brink. Counted so, r²SCAN+rVV10's median error falls to 0.10 eV (85%), which still misses. Real steps have kinks, at which descent can be easier. On flat faces, mostly of metals, r²SCAN+rVV10's barriers have a median error of 26% against 87 measurements, which misses our mark of 20%.", "Against 26 measured adsorption energies of metal atoms, nearly all on metals, r²SCAN+rVV10's median error is 26% (0.53 eV; always guessing the measured median gives 15%), and it binds too strongly in 21. That misses our mark of 10%.", "A harder search from other starts, begun on another potential, was made for 7 random cases of this sort (1 slower one had not ended, and may do worse). It changed none of 27 barriers by over 0.03 eV, and 1 more had a value in only one of the searches. Rearranged structures are only met by chance, and it met one over 0.1 eV below the usual search's lowest in none of those cases.", "In 4 random cases at steps, one more layer with a finer k-mesh and more vacuum changed barriers by a mean of 0.02 eV (4% of their mean size) and at most 0.05 eV, and adsorption energies by a mean of 0.01 eV (1% or less of their mean size) and at most 0.01 eV. It changed one case's Ehrlich–Schwoebel barriers by more, from +0.09 to -0.06 eV by a hop, and from -0.07 to -0.16 by exchange. Wider terraces weren't tried. "], "meanings": "An adsorption energy is from the clean slab and the free atom, and is negative where the atom binds. The terrace's hop runs along the step, between the first and second rows behind the edge's own. A barrier for descending counts from the lowest site at the brink, or from the terrace's if the brink has none. An Ehrlich–Schwoebel barrier is the descent's saddle less that of the terrace's hop. In an exchange the adatom takes the place of an atom of the edge, and pushes it out to the step's foot. Exchange on the terrace and along the foot isn't covered, though on some (100) faces it is the terrace's easier move.", "doubts": ["Some of these results are doubtful; see the notes after them."], "energies_eV": {"barrier for hopping on the terrace": {"PBEsol": 0.118, "RPBE": 0.155}, "barrier for hopping along the step's foot": {"PBEsol": 0.431, "r²SCAN+rVV10": 0.455, "RPBE": 0.366}, "barrier for descending by a hop": {"PBEsol": 1.136, "r²SCAN+rVV10": 1.231, "RPBE": 1.03}, "Ehrlich–Schwoebel barrier, by a hop": {"PBEsol": 0.985, "r²SCAN+rVV10": 1.057, "RPBE": 0.896}, "barrier for descending by exchange": {"PBEsol": 0.292, "r²SCAN+rVV10": 0.218, "RPBE": 0.279}, "Ehrlich–Schwoebel barrier, by exchange": {"PBEsol": 0.141, "r²SCAN+rVV10": 0.043, "RPBE": 0.145}, "energy at the step's foot, from the terrace": {"PBEsol": -0.881, "RPBE": -0.641}, "adsorption energy at the step's foot": {"PBEsol": -5.602, "r²SCAN+rVV10": -5.174, "RPBE": -4.562}}, "agreement_between_methods": ["The barrier for hopping along the step's foot spans 0.089 eV among these 3 methods, or 21% of their mean size.", "The adsorption energy at the step's foot spans 1.040 eV among these 3 methods, or 20% of their mean size.", "Of descent by a hop and descent by exchange, descent by exchange is lower in PBEsol, r²SCAN+rVV10 and RPBE.", "They agree on the sign of each energy that more than one of them gives."], "rates_per_second": {"about": "At 25, 100, 250 and 400 °C, for crossing one copy of that saddle from the site that its barrier counts from, by transition-state theory with no tunnelling or recrossing. Every method takes PBEsol's prefactors, which treat the adatom alone, on a held slab, as a quantum harmonic oscillator. The prefactors haven't been checked against measurements, and an error of 0.1 eV in a barrier changes a rate 49-fold at 25 °C and 5.6-fold at 400 °C.", "hopping on the terrace": {"prefactor": "1.5e12, 1.5e12, 1.5e12, 1.5e12 (from vibrations of 1.5, 2.6 and 4.5 THz at the site, and 2.6 and 4.6 THz across the saddle)", "note": "The barrier is under 3 kT from 250 °C in PBEsol, and from 400 °C in RPBE. The motion is then no longer by separate hops, and the rate is only a scale.", "PBEsol": "1.5e10, 3.8e10, 1.1e11, 1.9e11", "r²SCAN+rVV10": "4.1e6, 5.3e7, 1.0e9, 5.1e9", "RPBE": "3.6e9, 1.2e10, 4.8e10, 1.0e11", "fastest_over_slowest": "3.7e3, 7.1e2, 1.1e2, 38"}, "hopping along the step's foot": {"prefactor": "2.2e12, 2.2e12, 2.2e12, 2.2e12 (from vibrations of 2.1, 3.6 and 4.1 THz at the site, and 3.4 and 4.1 THz across the saddle)", "PBEsol": "1.1e5, 3.3e6, 1.6e8, 1.3e9", "r²SCAN+rVV10": "4.5e4, 1.6e6, 9.1e7, 8.6e8", "RPBE": "1.4e6, 2.5e7, 6.6e8, 4.0e9", "fastest_over_slowest": "32, 16, 7.2, 4.6"}, "descending by a hop": {"prefactor": "2.1e12, 2.1e12, 2.1e12, 2.1e12 (from vibrations of 1.9, 2.6 and 4.5 THz at the site, and 2.3 and 4.7 THz across the saddle)", "PBEsol": "1.3e-7, 9.6e-4, 2.4e1, 6.6e3", "r²SCAN+rVV10": "3.3e-9, 5.0e-5, 2.9e0, 1.3e3", "RPBE": "8.2e-6, 2.6e-2, 2.5e2, 4.1e4", "fastest_over_slowest": "2.5e3, 5.2e2, 86, 32"}, "descending by exchange": {"prefactor": "1.5e12, 1.5e12, 1.5e12, 1.5e12 (assumed to be that for hopping on the terrace, so these rates may be tenfold off or more)", "PBEsol": "1.7e7, 1.7e8, 2.3e9, 9.6e9", "r²SCAN+rVV10": "3.1e8, 1.7e9, 1.2e10, 3.5e10", "RPBE": "2.9e7, 2.5e8, 3.0e9, 1.2e10", "fastest_over_slowest": "18, 10, 5.2, 3.6"}}, "sites_and_saddles_in_PBEsol": {"terrace site": {"nearest_neighbours_A": "1 V at 2.63, 1 V at 2.64, 1 V at 2.92, 1 V at 2.94", "distance_beyond_the_edge's_row_A": -3.57, "height_over_the_edge's_row_A": 2.24, "most_displaced_atom_of_the_slab": "V, by 0.09 Å", "adatom's_Bader_charge_e": -0.62, "adatom's_Hirshfeld_moment_muB_along_the_top_layer's": 0.0, "change_in_the_work_function_eV": 0.07, "atoms_around_the_adatom_A": "Sb 0.00 0.00 0.00; V 0.92 0.85 -2.31; V -0.89 -1.67 -1.84; V -1.67 0.82 -2.25; V 1.67 -1.62 -1.80; V 0.02 -0.74 -4.00; V 0.08 3.15 -2.64"}, "saddle on the terrace": {"energy_over_the_terrace_site_eV": 0.118, "nearest_neighbours_A": "1 V at 2.61, 1 V at 2.63, 1 V at 3.03", "distance_beyond_the_edge's_row_A": -3.54, "height_over_the_edge's_row_A": 2.23, "most_displaced_atom_of_the_slab": "V, by 0.31 Å", "adatom's_Bader_charge_e": -0.62, "adatom's_Hirshfeld_moment_muB_along_the_top_layer's": 0.0, "change_in_the_work_function_eV": 0.07, "adatom's_rough_share_of_the_motion_along_the_path": 0.95, "atoms_around_the_adatom_A": "Sb 0.00 0.00 0.00; V -0.37 1.00 -2.38; V 0.57 -1.76 -1.87; V -1.95 -1.49 -1.77; V 2.15 0.78 -2.19; V -2.87 0.86 -2.28; V 3.07 -1.62 -1.83"}, "site at the brink": {"energy_over_the_terrace_site_eV": -0.033, "nearest_neighbours_A": "1 V at 2.64, 1 V at 2.68, 1 V at 2.78, 1 V at 2.93", "distance_beyond_the_edge's_row_A": -1.01, "height_over_the_edge's_row_A": 2.13, "most_displaced_atom_of_the_slab": "V, by 0.35 Å", "adatom's_Bader_charge_e": -0.66, "adatom's_Hirshfeld_moment_muB_along_the_top_layer's": 0.0, "change_in_the_work_function_eV": 0.16, "atoms_around_the_adatom_A": "Sb 0.00 0.00 0.00; V -0.46 -1.73 -1.95; V 1.19 0.95 -2.20; V -1.42 0.96 -2.20; V 1.96 -1.26 -1.77; V -3.01 -1.16 -1.84; V 0.35 -0.63 -3.97"}, "saddle of the descent by a hop": {"energy_over_the_terrace_site_eV": 1.103, "nearest_neighbours_A": "1 V at 2.57, 1 V at 2.60", "distance_beyond_the_edge's_row_A": 1.11, "height_over_the_edge's_row_A": 1.88, "most_displaced_atom_of_the_slab": "V, by 0.16 Å", "adatom's_Bader_charge_e": -0.49, "adatom's_Hirshfeld_moment_muB_along_the_top_layer's": 0.0, "change_in_the_work_function_eV": 0.29, "adatom's_rough_share_of_the_motion_along_the_path": 0.91, "atoms_around_the_adatom_A": "Sb 0.00 0.00 0.00; V 1.32 0.78 -2.06; V -1.37 0.65 -2.11; V 0.32 -0.89 -3.58; V 0.31 3.02 -2.34; V 3.76 0.70 -1.99"}, "saddle of the descent by exchange": {"energy_over_the_terrace_site_eV": 0.258, "nearest_neighbours_A": "1 V at 2.66, 1 V at 2.70, 1 V at 2.72, 1 V at 2.87, 1 V at 3.12", "distance_beyond_the_edge's_row_A": -0.7, "height_over_the_edge's_row_A": 1.67, "most_displaced_atom_of_the_slab": "V, by 1.16 Å, with its neighbours 1 V at 1.99 Å", "adatom's_Bader_charge_e": -0.78, "adatom's_Hirshfeld_moment_muB_along_the_top_layer's": 0.0, "change_in_the_work_function_eV": 0.09, "adatom's_rough_share_of_the_motion_along_the_path": 0.27, "atoms_around_the_adatom_A": "Sb 0.00 0.00 0.00; V -0.31 -2.16 -1.52; V -1.25 1.51 -1.86; V 1.49 1.39 -1.80; V 2.31 -0.94 -1.43; V -2.65 -0.75 -1.47; V 0.61 -0.25 -3.45; V -1.96 -0.19 -3.57"}, "site at the step's foot": {"energy_over_the_terrace_site_eV": -0.881, "nearest_neighbours_A": "1 V at 2.68, 1 V at 2.72, 1 V at 2.75, 2 V at 2.91, 1 V at 3.07", "distance_beyond_the_edge's_row_A": 2.47, "height_over_the_edge's_row_A": 0.32, "most_displaced_atom_of_the_slab": "V, by 0.20 Å", "adatom's_Bader_charge_e": -0.77, "adatom's_Hirshfeld_moment_muB_along_the_top_layer's": 0.0, "change_in_the_work_function_eV": 0.06, "atoms_around_the_adatom_A": "Sb 0.00 0.00 0.00; V -0.72 -1.71 -1.93; V 1.00 0.77 -2.41; V -0.81 2.53 -0.71; V 1.79 2.16 -0.77; V -1.64 0.76 -2.28; V 1.85 -1.60 -1.85; V -3.30 2.27 -0.78; V -3.25 -1.61 -1.91"}, "saddle along the step's foot": {"energy_over_the_terrace_site_eV": -0.45, "nearest_neighbours_A": "1 V at 2.68, 1 V at 2.72, 1 V at 2.74, 1 V at 2.98, 1 V at 3.00", "distance_beyond_the_edge's_row_A": 2.54, "height_over_the_edge's_row_A": 0.36, "most_displaced_atom_of_the_slab": "V, by 0.18 Å", "adatom's_Bader_charge_e": -0.72, "adatom's_Hirshfeld_moment_muB_along_the_top_layer's": 0.0, "change_in_the_work_function_eV": 0.07, "adatom's_rough_share_of_the_motion_along_the_path": 0.8, "atoms_around_the_adatom_A": "Sb 0.00 0.00 0.00; V -0.12 0.85 -2.53; V 0.83 -1.67 -1.98; V 0.69 2.54 -0.76; V -1.73 2.29 -0.82; V -1.72 -1.54 -1.91; V 2.43 0.82 -2.35; V -2.65 0.82 -2.43; V 3.24 2.49 -0.78"}}, "clean_surface": {"work_function_eV": {"PBEsol": 4.48, "r²SCAN+rVV10": 4.45, "RPBE": 4.24}, "largest_Hirshfeld_moment_of_an_atom_muB": {"PBEsol": 0.64, "r²SCAN+rVV10": 2.31, "RPBE": 1.67}}, "free_atom": {"moment_muB": {"PBEsol": 3.0, "r²SCAN+rVV10": 3.0, "RPBE": 3.0}}, "notes_on_the_results": {"doubts": ["For the clean slab, the program warned in RPBE of saddle point.", "For the saddle of the descent by a hop, the program warned in RPBE that it couldn't confirm the electronic state as the lowest."]}, "run_times": ["r²SCAN+rVV10 relaxation of a bulk metal in the DFT code (1 atoms): 10 s on 8 vCPUs (AMD EPYC).", "r²SCAN+rVV10 relaxation of a clean slab (80 atoms): 12,886 s on 16 vCPUs (AMD EPYC).", "PBEsol relaxation of a bulk metal in the DFT code (1 atoms): 11 s on 8 vCPUs (AMD EPYC).", "PBEsol relaxation of a clean slab, 2 runs (80 atoms): 578 to 2,533 s each on 16 vCPUs (Intel Xeon).", "search for sites and paths on the learned potential PET-OMat-S v1.0.0 (81 atoms): 244 s on 8 vCPUs (AMD EPYC).", "PBEsol single points that steer the search in the DFT code, 9 runs (81 atoms): 19 to 29 s each on one H100.", "search for sites and paths on the learned potential PET-MAD-S v1.6.0, corrected to the DFT points so far, 7 runs (81 atoms): 312 to 2,180 s each on 8 vCPUs (AMD EPYC, Intel Xeon).", "PBEsol points that settle a minimum, and its search for lower states, in the DFT code, 3 runs (81 atoms): 43 to 69 s each on one H100.", "PBEsol points that settle a saddle, and its search for lower states, in the DFT code, 5 runs (81 atoms): 55 to 76 s each on one H100.", "PBEsol single point of a clean slab, with the search for lower states, in the DFT code (80 atoms): 1,131 s on 16 vCPUs (Intel Xeon 6975P-C).", "PBEsol states of a free atom in the DFT code (1 atoms): 12 s on 8 vCPUs (AMD EPYC).", "PBEsol single points for the adatom's vibrations in the DFT code, 6 runs (81 atoms): 31 to 44 s each on one H100.", "r²SCAN+rVV10 single point of a clean slab, with the search for lower states, in the DFT code (80 atoms): 1,281 s on 16 vCPUs (AMD EPYC 9755).", "r²SCAN+rVV10 states of a free atom in the DFT code (1 atoms): 40 s on 8 vCPUs (AMD EPYC).", "r²SCAN+rVV10 points that settle a minimum, and its search for lower states, in the DFT code, 7 runs (81 atoms): 72 to 201 s each on one H100.", "r²SCAN+rVV10 points that settle a saddle, and its search for lower states, in the DFT code, 9 runs (81 atoms): 68 to 227 s each on one H100.", "r²SCAN+rVV10 single points that steer the search in the DFT code, 9 runs (81 atoms): 16 to 50 s each on one H100.", "search for sites and paths on the learned potential PET-MAD-S v1.6.0, corrected to the DFT points so far, 2 runs (81 atoms): 663 to 856 s each on 16 vCPUs (AMD EPYC, Intel Xeon).", "RPBE relaxation of a bulk metal in the DFT code (1 atoms): 10 s on 8 vCPUs (AMD EPYC).", "RPBE relaxation of a clean slab, 2 runs (80 atoms): 607 to 1,824 s each on 16 vCPUs (AMD EPYC 9755, Intel Xeon 6975P-C).", "RPBE single point of a clean slab, with the search for lower states, in the DFT code (80 atoms): 1,165 s on 16 vCPUs (Intel Xeon 6975P-C).", "RPBE states of a free atom in the DFT code (1 atoms): 14 s on 8 vCPUs (AMD EPYC).", "RPBE points that settle a minimum, and its search for lower states, in the DFT code, 3 runs (81 atoms): 77 to 137 s each on one H100.", "RPBE points that settle a saddle, and its search for lower states, in the DFT code, 4 runs (81 atoms): 99 to 182 s each on one H100."]}